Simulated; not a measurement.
{"formula": "La3SeS3", "space_group": "R-3", "property": "plasma frequency and Fermi velocity", "method": {"name": "r²SCAN+rVV10", "program": "The DFT code and BoltzTraP2 26.3.1", "known_error": "In our tests on 28 metals, its plasma frequencies missed the measured ones by 13% in the median and were mostly too high, most of all in the magnets Fe and FeSn, at 1.7 and 2.6 times the measured."}, "notes": ["BoltzTraP2 interpolated the bands from 294 irreducible k-points. The sums over the Fermi surface are at 300 K, without spin–orbit coupling. The plasma frequency is Drude's, unscreened. All electrons are taken to have one mean free path λ, which isn't calculated. Correlations that make electrons heavier are left out."], "values": {"plasma_frequency_eV": 1.94, "rms_fermi_velocity_1e5_m_per_s": 3.02, "resistivity_times_mean_free_path_1e-16_ohm_m2": 43.3, "lowest_plasma_frequency_eV": 1.78, "highest_plasma_frequency_eV": 2.23, "resistivity_times_mean_free_path_along_best_axis_1e-16_ohm_m2": 39.4, "resistivity_times_mean_free_path_along_worst_axis_1e-16_ohm_m2": 45.5}, "structure": {"cell": {"a": 8.684, "c": 17.657}, "sites": [["La", "18f", 0.0056, 0.3658, 0.4203], ["Se", "6c", 0, 0, 0.1672], ["S", "18f", 0.0057, 0.2925, 0.5906]], "relaxed_in": "r²SCAN+rVV10", "starting_structure": "a calculated one from the Alexandria database"}, "ground_state": {"method": "r²SCAN+rVV10", "program": "dft", "energy_above_hull_meV_per_atom": 76, "magnetic_order": "none"}, "notes_on_the_results": {"notes": ["The plasma frequency is 1.78 eV in the ab plane and 2.23 along c, with a root mean square of 1.94. On their own k-mesh, these sums have 0.43 states per eV and atom at the Fermi level.", "The resistivity times λ is 45.5 × 10⁻¹⁶ Ω m² in the ab plane and 39.4 along c, with a harmonic mean of 43.3."]}, "run_times": {"this_property": ["r²SCAN+rVV10 single point with band energies, 5 runs (14 atoms, 5×5×5 k-mesh): from 13 s (bands at 40 k-points) to 33 s (bands at 320 k-points) on 16 vCPUs (AMD EPYC), summing to 2.1 min.", "BoltzTraP2, band interpolation and Boltzmann transport, 3 runs (14 atoms, 4 bands): from 2 s (40 irreducible k-points) to 3 s (294 irreducible k-points) on 4 vCPUs (AMD EPYC), summing to 8 s.", "Together these used 34 vCPU-minutes."]}}